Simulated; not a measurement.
{"formula": "YBiOSe2", "space_group": "P4/nmm", "property": "effective masses", "method": {"name": "r²SCAN+rVV10 without spin–orbit coupling or phonons, as the bare bands' conductivity masses, averaged over each edge's carriers at 300 K", "program": "The DFT code and BoltzTraP2 26.3.1", "known_error": "In our tests on two lead chalcogenides, of whose gaps spin–orbit coupling takes much, masses without it were about four times the measured ones or more."}, "notes": ["A carrier's mass is the harmonic mean over directions.", "The distance to the next band is the least at one k-point, among the states within 0.1 eV of the edge.", "Coordinates of k are in the reciprocal axes of the conventional cell.", "The remaining notes are on the crystal's structure and ground state.", "The ground state's two gaps alone don't show whether spin–orbit coupling has inverted the bands.", "Without spin–orbit coupling, the gap in r²SCAN+rVV10 of a compound of Pb, Bi or Po can be far wider than the real one, as it is in PbTe and Bi₂Te₃.", "With spin–orbit coupling a gap in r²SCAN+rVV10 is usually too narrow, unless the bands are inverted, so it needn't be nearer the real one than the gap without."], "caution": "Some of these results are doubtful; see the notes after them.", "structure": {"origin_choice": 2, "cell": {"a": 3.99, "c": 14.658}, "sites": [["Y", "2c", 0.25, 0.25, 0.0733], ["Bi", "2c", 0.25, 0.25, 0.6404], ["O", "2a", 0.75, 0.25, 0], ["Se", "2c", 0.25, 0.25, 0.4014], ["Se", "2c", 0.25, 0.25, 0.8208]], "relaxed_in": "r²SCAN+rVV10", "starting_structure": "a calculated one from the Alexandria database"}, "values": {"electron_mass_mₑ": 0.2, "electron_masses_by_direction_mₑ": {"in the ab plane": 0.14, "along c": 2.8}, "electron_density_of_states_mass_mₑ": 0.8, "effective_density_of_conduction_states_at_300_K_per_cm3": 1.8e+19, "conduction_bottom_at": "near k = (0.45, 0, 0)", "distance_to_the_next_conduction_band_eV": 0.13, "hole_mass_mₑ": 0.19, "hole_masses_by_direction_mₑ": {"in the ab plane": 0.13, "along c": 23}, "hole_density_of_states_mass_mₑ": 1.1, "effective_density_of_valence_states_at_300_K_per_cm3": 2.8e+19, "valence_top_at": "near k = (0.46, 0, 0.5)", "distance_to_the_next_valence_band_eV": 0.0}, "ground_state": {"method": "r²SCAN+rVV10", "program": "dft", "energy_above_hull_meV_per_atom": 56, "magnetic_order": "none"}, "notes_on_the_results": {"notes": ["Spin–orbit coupling, which is left out, takes much of HSE06's gap, so the real masses may be far from these, and even several times lighter.", "Spin–orbit coupling may invert these bands, which would make these masses false."]}, "run_times": {"this_property": ["r²SCAN+rVV10 single point with band energies, 2 runs (10 atoms, 128 k-points): 12 s (bands at 1 k-point) and 19 s (bands at 40 k-points) on 4 vCPUs (AMD EPYC).", "r²SCAN+rVV10 single point with band energies, 5 runs (10 atoms, 128 k-points): from 10 s (bands at 248 k-points) to 15 s (bands at 240 k-points) on 16 vCPUs (AMD EPYC), summing to 63 s.", "BoltzTraP2, band interpolation and Boltzmann transport (10 atoms, 6 bands, 627 irreducible k-points): 21 s on 4 vCPUs (AMD EPYC).", "Together these used 20 vCPU-minutes."]}}